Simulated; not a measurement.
{"series": "H that leaves one passivated site, to end on a nearby anion (at H102, a dangling bond on Si, backed by one Ge, one O and one Si) in a stack of HfO₂/SiO₂ on Si₀.₇₅Ge₀.₂₅(001), by the charge", "what_changes": "the charge", "about": "These values are gathered from the members' own records, and the series may have further members that aren't given here. A pair of members is compared in the methods that have both. The methods disagree on it if two put it in opposite orders, each by more than any stated margin, and it's otherwise too close to tell if one is within that margin. Signs are counted likewise. A percentage is null where the mean size is within the margin. Agreement between methods doesn't show that they're right.", "quantities": [{"quantity": "the reverse barrier, in eV", "methods_and_checks": [{"for": ["no added charge"], "about": "Plane-wave PAW DFT, with waves that fade out about a cutoff of 510 eV and end at 561, the one k-point (¼, ¼, ¼) and 0.01 eV of Gaussian smearing. A learned potential proposed each route, and r²SCAN and HSE06 each relaxed its ends and its elastic band, unless a member's note says otherwise. The other hybrids are single points on HSE06's path, and the other functionals on r²SCAN's. Each member has its own lowest route, so the partner atoms can differ, as well as what the series changes. A route has a start and an end. Each is this route's own local minimum, with the reactants or the products side by side, and their lowest form can lie well under it. Against 10 measured activation energies of H₂'s reaction with dangling bonds and of the H's loss, with zero-point terms, HSE06 was 0.35 eV off on average (16% of their size). That missed our marks, but beat predicting no change between like cases. The others' mean misses were: HISS 0.36 eV (17%), r²SCAN 0.39 eV (18%). At the Si and Ge of a channel, its barriers counted from H₂ in the gas were on average 0.33 eV too low (21%), and its energies to free an H atom 0.48 eV too high (18%). Some of the measured barriers count from H₂ dissolved in the oxide, which could move that first error by 0.1 eV (6%) either way. Those are all in Si, SiGe, SiC or SiO₂, and no other material's, passivant's or step's energy was checked."}, {"for": ["+1"], "about": "Plane-wave PAW DFT, with waves that fade out about a cutoff of 510 eV and end at 561, the one k-point (¼, ¼, ¼) and 0.01 eV of Gaussian smearing. A learned potential proposed each route, and r²SCAN and HSE06 each relaxed its ends and its elastic band, unless a member's note says otherwise. The other hybrids are single points on HSE06's path, and the other functionals on r²SCAN's. Each member has its own lowest route, so the partner atoms can differ, as well as what the series changes. A route has a start and an end. Each is this route's own local minimum, with the reactants or the products side by side, and their lowest form can lie well under it. Against 10 measured activation energies of H₂'s reaction with dangling bonds and of the H's loss, with zero-point terms, HSE06 was 0.35 eV off on average (16% of their size). That missed our marks, but beat predicting no change between like cases. The others' mean misses were: HISS 0.36 eV (17%), r²SCAN 0.39 eV (18%). At the Si and Ge of a channel, its barriers counted from H₂ in the gas were on average 0.33 eV too low (21%), and its energies to free an H atom 0.48 eV too high (18%). Some of the measured barriers count from H₂ dissolved in the oxide, which could move that first error by 0.1 eV (6%) either way. Those are all in Si, SiGe, SiC or SiO₂, and no other material's, passivant's or step's energy was checked. For HfO₂/SiO₂ on Si₀.₇₅Ge₀.₂₅(001), the HSE06 barrier for holes from amorphous HfO₂ into amorphous SiO₂, as a mean over its interfaces, is 0.54 eV (53%) under the median of 2 laboratories' measurements. "}], "members": [{"member": "no added charge", "note": "It breaks Si91–H290. It forms O205–H290. In r²SCAN another route's end, with the products placed otherwise, lies 0.76 eV under this one's, so the barrier from there is that much higher.", "HSE06": 0.13, "HISS": 0.1, "r²SCAN": 0.17, "RPBE": 0.22}, {"member": "+1", "note": "It breaks Si91–H290. It forms O129–H290. In r²SCAN the end lies under 0.03 eV below the top, and so is hardly a minimum.", "HSE06": 0.04, "HISS": 0.15, "r²SCAN": 0.0}], "agreement": {"margin": 0.05, "all methods": {"on_each_member's_sign": {"agree": 1, "disagree": 0, "too_close_to_tell": 1}, "on_each_pair's_order": {"agree": 0, "disagree": 0, "too_close_to_tell": 1}}, "HISS against HSE06": {"on_each_member's_sign": {"agree": 1, "disagree": 0, "too_close_to_tell": 1}, "on_each_pair's_order": {"agree": 0, "disagree": 0, "too_close_to_tell": 1}, "mean_difference": 0.04, "mean_absolute_difference_as_percent_of_the_mean_size": 82.4, "mean_absolute_difference_in_changes_between_members_as_percent_of_their_mean_size": 155.6}, "r²SCAN against HSE06": {"on_each_member's_sign": {"agree": 1, "disagree": 0, "too_close_to_tell": 1}, "on_each_pair's_order": {"agree": 1, "disagree": 0}, "mean_difference": 0.0, "mean_absolute_difference_as_percent_of_the_mean_size": 47.1, "mean_absolute_difference_in_changes_between_members_as_percent_of_their_mean_size": 88.9}}}, {"quantity": "the top's height over the separated reactants, with the site neutral, any molecule in the gas and any carrier at the band edge of Si₀.₇₅Ge₀.₂₅, in eV", "methods_and_checks": [{"for": ["no added charge"], "about": "Plane-wave PAW DFT, with waves that fade out about a cutoff of 510 eV and end at 561, the one k-point (¼, ¼, ¼) and 0.01 eV of Gaussian smearing. A learned potential proposed each route, and r²SCAN and HSE06 each relaxed its ends and its elastic band, unless a member's note says otherwise. The other hybrids are single points on HSE06's path, and the other functionals on r²SCAN's. Each member has its own lowest route, so the partner atoms can differ, as well as what the series changes. A route has a start and an end. Each is this route's own local minimum, with the reactants or the products side by side, and their lowest form can lie well under it. Against 10 measured activation energies of H₂'s reaction with dangling bonds and of the H's loss, with zero-point terms, HSE06 was 0.35 eV off on average (16% of their size). That missed our marks, but beat predicting no change between like cases. The others' mean misses were: HISS 0.36 eV (17%), r²SCAN 0.39 eV (18%). At the Si and Ge of a channel, its barriers counted from H₂ in the gas were on average 0.33 eV too low (21%), and its energies to free an H atom 0.48 eV too high (18%). Some of the measured barriers count from H₂ dissolved in the oxide, which could move that first error by 0.1 eV (6%) either way. Those are all in Si, SiGe, SiC or SiO₂, and no other material's, passivant's or step's energy was checked."}, {"for": ["+1"], "about": "Plane-wave PAW DFT, with waves that fade out about a cutoff of 510 eV and end at 561, the one k-point (¼, ¼, ¼) and 0.01 eV of Gaussian smearing. A learned potential proposed each route, and r²SCAN and HSE06 each relaxed its ends and its elastic band, unless a member's note says otherwise. The other hybrids are single points on HSE06's path, and the other functionals on r²SCAN's. Each member has its own lowest route, so the partner atoms can differ, as well as what the series changes. A route has a start and an end. Each is this route's own local minimum, with the reactants or the products side by side, and their lowest form can lie well under it. Against 10 measured activation energies of H₂'s reaction with dangling bonds and of the H's loss, with zero-point terms, HSE06 was 0.35 eV off on average (16% of their size). That missed our marks, but beat predicting no change between like cases. The others' mean misses were: HISS 0.36 eV (17%), r²SCAN 0.39 eV (18%). At the Si and Ge of a channel, its barriers counted from H₂ in the gas were on average 0.33 eV too low (21%), and its energies to free an H atom 0.48 eV too high (18%). Some of the measured barriers count from H₂ dissolved in the oxide, which could move that first error by 0.1 eV (6%) either way. Those are all in Si, SiGe, SiC or SiO₂, and no other material's, passivant's or step's energy was checked. For HfO₂/SiO₂ on Si₀.₇₅Ge₀.₂₅(001), the HSE06 barrier for holes from amorphous HfO₂ into amorphous SiO₂, as a mean over its interfaces, is 0.54 eV (53%) under the median of 2 laboratories' measurements. "}], "members": [{"member": "no added charge", "note": "It breaks Si91–H290. It forms O205–H290. In r²SCAN another route's end, with the products placed otherwise, lies 0.76 eV under this one's, so the barrier from there is that much higher.", "HSE06": 3.31, "HISS": 3.55, "r²SCAN": 3.36, "RPBE": 3.08}, {"member": "+1", "note": "It breaks Si91–H290. It forms O129–H290. In r²SCAN the end lies under 0.03 eV below the top, and so is hardly a minimum.", "HSE06": 2.28, "HISS": 2.38, "r²SCAN": 2.47}], "agreement": {"margin": 0.05, "all methods": {"on_each_member's_sign": {"agree": 2, "disagree": 0}, "on_each_pair's_order": {"agree": 1, "disagree": 0}}, "HISS against HSE06": {"on_each_member's_sign": {"agree": 2, "disagree": 0}, "on_each_pair's_order": {"agree": 1, "disagree": 0}, "mean_difference": 0.17, "mean_absolute_difference_as_percent_of_the_mean_size": 6.1, "mean_absolute_difference_in_changes_between_members_as_percent_of_their_mean_size": 13.6}, "r²SCAN against HSE06": {"on_each_member's_sign": {"agree": 2, "disagree": 0}, "on_each_pair's_order": {"agree": 1, "disagree": 0}, "mean_difference": 0.12, "mean_absolute_difference_as_percent_of_the_mean_size": 4.3, "mean_absolute_difference_in_changes_between_members_as_percent_of_their_mean_size": 13.6}}}]}